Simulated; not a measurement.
{"formula": "Ba3MgNb2O9", "space_group": "P-3m1", "property": "surface energy and band edges", "of": {"face": "(0 0 0 1)", "termination": "half a plane of Mg, with BaO3 at 1.23 Å beneath it as cut"}, "method": {"name": "r²SCAN on a slab, with HSE06 for the band edges that are marked so", "program": "dft", "known_error": "In our tests on ten faces, ionisation energies were on average 0.4 eV off in HSE06 and 0.8 in r²SCAN, and up to 1.1 and 1.7 too low (MgO), and seven faces' affinities 0.3 and 0.4 eV off on average, and up to 0.9 and 1.2; the surface energy is untested."}, "notes": ["The band edges are the crystal's own, and leave out the face's states in the gap.", "The cut leaves half of one plane on each side, and a face that ends in a whole plane can have very different values.", "The cut breaks 20.7 Ba–O (2.92 Å) and 10.4 Mg–O (2.12 Å) bonds per nm², for the two new faces together.", "The slab is bare and stoichiometric. A learned potential (PET-OMat) chose its cut and starting positions, from which r²SCAN relaxed it, with its middle held. A reconstruction may have been missed.", "The remaining notes are on the crystal's structure and ground state.", "In a wide-gap oxide of Ti, V, Nb, Ta, Mo or W, the gap in r²SCAN is typically 0 to 15% below the measured edge of absorption, by our tests."], "caution": "Some of these results are doubtful; see the notes after them.", "structure": {"cell": {"a": 5.785, "c": 7.1}, "sites": [["Ba", "1a", 0, 0, 0], ["Ba", "2d", "1/3", "2/3", 0.3331], ["Mg", "1b", 0, 0, 0.5], ["Nb", "2d", "1/3", "2/3", 0.8212], ["O", "3e", 0.5, 0, 0], ["O", "6i", 0.1718, 0.8282, 0.6745]], "relaxed_in": "r²SCAN", "starting_structure": "a measured one from the Crystallography Open Database", "slab": {"atoms": 90, "thickness_A": 21.3, "surface_cell": {"a": 5.79, "b": 10.02, "gamma": 90.0}}}, "values": {"surface_energy_J_per_m2": 1.23, "ionisation_energy_eV": 4.11, "electron_affinity_eV": 0.81, "ionisation_energy_hse06_eV": 4.79, "electron_affinity_hse06_eV": 0.52, "gap_at_face_eV": 3.08, "empty_surface_states_below_conduction_bottom_eV": 0.22, "tensile_surface_stress_averaged_over_directions_N_per_m": -1.5, "outer_atoms_move_out_from_slab_middle_A": {"Mg": -0.53}}, "ground_state": {"method": "r²SCAN", "program": "dft", "energy_above_hull_meV_per_atom": 0, "magnetic_order": "none"}, "notes_on_the_results": {"notes": ["The lowest of the face's empty states lies only 1.03 eV under the vacuum level, and so may reach well outside the face."]}, "run_times": {"this_property": ["The learned potential PET-OMat, first guess at the structure, which DFT may not use (15 atoms): 7 s on 4 vCPUs (Intel Xeon).", "The learned potential PET-OMat, screening and relaxations of candidate slabs, 3 runs (at most 128 atoms): from 74 s (1 face) to 8.1 min (12 faces) on 16 vCPUs (AMD EPYC), summing to 13 min.", "r²SCAN relaxation in a fixed cell, 6 runs (6 k-points, cell with vacuum): from 39 s (60 atoms, 7 steps) to 2.7 min (120 atoms, 9 steps) on 16 vCPUs (AMD EPYC), summing to 8.2 min.", "r²SCAN single point, 9 runs (cell with vacuum): from 16 s (60 atoms, 6 k-points) to 80 s (120 atoms, 6 k-points) on 16 vCPUs (AMD EPYC), summing to 7.4 min.", "r²SCAN single point, 4 runs: from 17 s (15 atoms, 72 k-points) to 41 s (60 atoms, 3 k-points, cell with vacuum) on 4 vCPUs (AMD EPYC), summing to 97 s.", "r²SCAN single point with band energies, 3 runs (cell with vacuum): from 84 s (90 atoms, 8 k-points, bands at 18 k-points) to 3.5 min (120 atoms, 6 k-points, bands at 17 k-points) on 16 vCPUs (AMD EPYC), summing to 7.5 min.", "r²SCAN single point with band energies (15 atoms, 36 k-points, bands at 1 k-point): 7 s on 4 vCPUs (AMD EPYC).", "HSE06 single point with band energies (15 atoms, 36 k-points, bands at 2 k-points): 17 s on 16 vCPUs (AMD EPYC).", "HSE06 single point, 2 runs (60 atoms, cell with vacuum): 18 min (3 k-points) and 18 min (6 k-points) on 16 vCPUs (AMD EPYC).", "HSE06 single point (90 atoms, 4 k-points, cell with vacuum): 45 min on 32 vCPUs (AMD EPYC).", "Together these used 43 vCPU-hours.", "These runs were for 3 cuts of its faces together."]}}